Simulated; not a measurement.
{"formula": "AlN", "space_group": "P6_3mc", "property": "the optical frequencies, with the atoms that move in each", "method": {"name": "lattice dynamics at Γ, starting from the crystal as relaxed in LDA", "program": "our DFT code", "run_in": "LDA", "as_run": ["Our DFT code calculated the vibrations at Γ by perturbation theory in LDA, for the relaxed crystal."], "in_general": "The harmonic frequencies at the zone centre of the primitive cell are calculated in the ground state's own method and magnetic order, for a metal or an insulator. They leave out the longitudinal shift, anharmonicity and the rest of the zone, so they can't show that a crystal is stable. Against 15 or more crystals' measurements, r²SCAN's and HSE06's highest frequency was typically 2 or 3% off, more if soft. Our DFT code gives the force constants, or VASP the forces on displaced atoms, from which our own scripts take them. The scripts impose the crystal's symmetry and the acoustic sum rule, and find the modes."}, "notes": ["Our DFT code calculated the vibrations at Γ by perturbation theory in LDA, for the relaxed crystal."], "values": {"lowest_optical_vibration_at_Γ_in_cm⁻¹": 240, "highest_vibration_at_Γ_without_the_longitudinal_shift_in_cm⁻¹": 730}, "structure": {"cell": {"a": 3.089, "c": 4.943}, "sites": [["Al", "2b", "1/3", "2/3", 0], ["N", "2b", "1/3", "2/3", 0.382]], "relaxed_in": "LDA", "starting_structure": "a measured one from the Crystallography Open Database"}, "notes_on_the_results": {"notes": ["Optical vibrations at Γ in cm⁻¹, each with the element that has the largest share of its kinetic energy: 240 (×2, 71% Al), 553 (100% Al), 620 (66% N), 667 (×2, 71% N), 678 (×2, 66% N), 730 (100% N). In a polar crystal these are the transverse frequencies.", "Each element's frequency in cm⁻¹, if one of its atoms moved in every primitive cell, all in step, with the other atoms held, as a root mean square over sites and directions: Al 427 and N 585. That leaves out the forces between an atom and its own copies, the nearest 3.1 Å away, so an atom that moved alone could be far faster. The root mean square of all the frequencies at Γ, with the three acoustic ones as zero, is 512 cm⁻¹."]}, "run_times": {"this_calculation": ["Our DFT code, LDA DFPT Γ-point phonons with their ground state (4 atoms, 320 k-points): 4 s on 4 vCPUs (Intel Xeon)."]}}